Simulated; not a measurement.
{"formula": "Y2Ru2CP2", "space_group": "C2/m", "property": "electric field gradients and quadrupole couplings", "method": {"name": "r²SCAN", "program": "dft", "known_error": "In our tests on 74 crystals, 83 quadrupole couplings of various elements lay typically 10% from the measured ones, and within 25% four times in five, though small ones can be far off."}, "notes": ["The gradients are for atoms at rest. Vzz is the tensor's principal value of largest size. A coupling is the size of eQVzz/h, for the isotope's tabulated quadrupole moment Q (Stone, IAEA, INDC(NDS)-0833, 2021)."], "caution": "Some of these results are doubtful; see the notes after them.", "values": {"sites": {"Y": {"Vzz_1e21_V_per_m2": 3.28, "asymmetry": 0.61}, "Ru": {"Vzz_1e21_V_per_m2": -3.45, "asymmetry": 0.38, "Vzz_axis": "along b", "isotope": "101Ru", "quadrupole_coupling_size_MHz": 38.4, "highest_NQR_line_MHz": 11.2}, "C": {"Vzz_1e21_V_per_m2": -2.72, "asymmetry": 0.19}, "P": {"Vzz_1e21_V_per_m2": 3.73, "asymmetry": 0.44}}}, "structure": {"cell": {"a": 10.949, "b": 3.905, "c": 6.654, "beta": 125.9}, "sites": [["Y", "4i", 0.434, 0, 0.6899], ["Ru", "4i", 0.1969, 0, 0.0858], ["C", "2a", 0, 0, 0], ["P", "4i", 0.1758, 0, 0.7068]], "relaxed_in": "r²SCAN", "starting_structure": "a calculated one from the Alexandria database"}, "ground_state": {"method": "r²SCAN", "program": "dft", "energy_above_hull_meV_per_atom": 97, "magnetic_order": "none"}, "notes_on_the_results": {"notes": ["By Löwdin's projections, Ru's d orbitals hold 7.32 electrons, and dxy + dx²−y² − (dxz + dyz)/2 − dz² is −0.13, with z along the axis of Vzz. These counts move charge from anions to cations, so they compare only between sites with like neighbours, and to about 0.03 electron. A positive imbalance makes Vzz more positive, but uneven p orbitals, which aren't counted, often outweigh it.", "At Y, C and P, a coarser mesh of k-points may change the gradient by up to a quarter, or by 0.04 × 10²¹ V/m² where it is small."]}, "run_times": {"this_property": ["r²SCAN single point with electric field gradients, 2 runs (7 atoms): 10 s (1,701 k-points) and 40 s (3,872 k-points) on 16 vCPUs.", "r²SCAN single point (7 atoms, 864 k-points): 11 s on 16 vCPUs (AMD EPYC).", "Together these used 16 vCPU-minutes."]}}